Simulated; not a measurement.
{"formula": "LiTlPbF6", "space_group": "P312", "property": "relaxed structure and formation energy", "method": {"name": "r²SCAN", "program": "dft", "known_error": "On oxides and halides in our tests, it missed measured formation enthalpies by 0.07 eV per atom and volumes by 1% on average. Its competing phases and elements may have used any of our builds. Put on one zero, their energies agreed within 0.13 meV per atom in nine of ten, but about one magnetic run in fifty ended in another state."}, "notes": ["A learned potential took the relaxation's first steps, and DFT finished it. No distortion of lower symmetry was looked for, except any that an order of spins or orbitals brings, so the crystal may be unstable against one.", "The values with spin–orbit coupling rest on a further run, with no atom moved. All the others leave it out. In our tests on four compounds of Pb, formation energies lay 0.12 eV per atom below measured enthalpies on average without the coupling, and 0.03 below with it.", "The hull is built from a list of measured and predicted phases of these elements, in the same method. Most of those were relaxed by a learned potential and then loosely by DFT, which in a few left the potential's cell as it was.", "Without spin–orbit coupling, which lowers free atoms of Tl, Pb, Bi and Po, the cohesive energy is too high.", "Through its 6 F, Li shares edges with 3 Tl, and corners with 6 Pb. Through its 6 F, Tl shares edges with 3 Li, and corners with 6 Pb. Through its 6 F, Pb shares corners with 6 Li and 6 Tl.", "The formation energy is relative to bcc Li, hcp Tl, fcc Pb and F₂ molecules.", "Our list of phases has no other structure of this formula, so none was compared.", "The gap of a halide in r²SCAN is typically 25 to 35% too narrow, by our tests."], "values": {"formation_energy_eV_per_atom": -2.432, "energy_above_hull_meV_per_atom": 51, "cohesive_energy_eV_per_atom": 3.74, "band_gap_eV": 3.13, "gap_is_direct": false, "least_direct_gap_eV": 3.46, "density_g_per_cm3": 6.41, "volume_Å3_per_atom": 15.33, "magnetic_order": "none", "formation_energy_with_spin_orbit_eV_per_atom": -2.375, "band_gap_with_spin_orbit_eV": 3.07, "least_direct_gap_with_spin_orbit_eV": 3.3, "dimensions_of_bonding": 3, "is_polar": false, "nearest_neighbours_Å": {"Li–F": 2.05, "Tl–F": 2.17, "Pb–F": 2.47}, "neighbours": {"Li": "6 F at 2.05 Å [LiF₆ octahedron, angles 86 to 92°]", "Tl": "6 F at 2.17 Å [TlF₆ octahedron, angles 80 to 94°]", "Pb": "6 F at 2.47 Å [PbF₆ octahedron, angles 87 to 95°]", "F": "1 Li at 2.05 Å, 1 Tl at 2.17 Å and 1 Pb at 2.47 Å"}, "shortest_distances_of_other_pairs_Å": {"Li–Tl": 3.17}, "lowest_mixture_of_other_formulas": [{"formula": "Tl3Pb4F17", "space_group": "P1", "share_of_atoms": 0.667, "formation_energy_eV_per_atom": -2.325, "structure_is_by_analogy": true}, {"formula": "LiF", "space_group": "Fm-3m", "share_of_atoms": 0.167, "formation_energy_eV_per_atom": -3.171, "structure_is_from": "the Materials Project"}, {"formula": "LiTlF4", "space_group": "I4_1/a", "share_of_atoms": 0.167, "formation_energy_eV_per_atom": -2.429, "structure_is_from": "OQMD"}], "energy_above_that_mixture_meV_per_atom": 51}, "structure": {"cell": {"a": 5.482, "c": 5.301}, "sites": [["Li", "1a", 0, 0, 0], ["Tl", "1c", "1/3", "2/3", 0], ["Pb", "1f", "2/3", "1/3", 0.5], ["F", "6l", 0.0168, 0.3164, 0.2187]], "relaxed_in": "r²SCAN", "before_relaxation": {"source": "a calculated one from the Alexandria database", "space_group": "P312", "cell": {"a": 5.593, "c": 5.334}, "sites": [["Li", "1a", 0, 0, 0], ["Tl", "1c", "1/3", "2/3", 0], ["Pb", "1f", "2/3", "1/3", 0.5], ["F", "6l", 0.0164, 0.3192, 0.22]]}}, "notes_on_the_results": {"notes": ["No moments survive from a start with parallel spins.", "The band gap is indirect, from a point near k = (0.66, −0.33, 0.2) to A. The least direct gap lies at A. Here k is in the reciprocal axes of the conventional cell."]}, "run_times": {"relaxation_and_ground_state": ["The learned potential PET-MAD, first guess at the structure, which DFT may not use (9 atoms): 15 s on 4 vCPUs (AMD EPYC).", "r²SCAN single point, 3 runs (9 atoms): from 4 s (4×4×4 k-mesh) to 9 s (81 k-points, spin-polarised) on 4 vCPUs, summing to 19 s.", "r²SCAN relaxation (9 atoms, 81 k-points, 5 steps): 9 s on 4 vCPUs (Intel Xeon).", "r²SCAN single point with band energies, 3 runs (9 atoms, 81 k-points): from 7 s (bands at 67 k-points) to 9 s (bands at 16 k-points) on 4 vCPUs, summing to 23 s.", "r²SCAN+SOC single point with band energies (9 atoms, 4×4×4 k-mesh, bands at 10 k-points): 8 s on 4 vCPUs (AMD EPYC).", "Together these used 4.9 vCPU-minutes."]}}